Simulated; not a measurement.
{"formula": "Sr4AgIn3", "space_group": "P4/mmm", "property": "plasma frequency and Fermi velocity", "method": {"name": "r²SCAN", "program": "The DFT code and BoltzTraP2 26.3.1", "known_error": "In our tests on 28 metals, its plasma frequencies missed the measured ones by 13% in the median and were mostly too high, most of all in the magnets Fe and FeSn, at 1.7 and 2.6 times the measured."}, "notes": ["BoltzTraP2 interpolated the bands from 546 irreducible k-points. The sums over the Fermi surface are at 300 K, without spin–orbit coupling. The plasma frequency is Drude's, unscreened. All electrons are taken to have one mean free path λ, which isn't calculated. Correlations that make electrons heavier are left out."], "structure": {"cell": {"a": 3.99, "c": 16.353}, "sites": [["Sr", "2g", 0, 0, 0.1195], ["Sr", "2g", 0, 0, 0.3741], ["Ag", "1c", 0.5, 0.5, 0], ["In", "1d", 0.5, 0.5, 0.5], ["In", "2h", 0.5, 0.5, 0.2476]], "relaxed_in": "r²SCAN", "starting_structure": "a calculated one from the Alexandria database"}, "values": {"plasma_frequency_eV": 4.67, "rms_fermi_velocity_1e5_m_per_s": 7.04, "resistivity_times_mean_free_path_1e-16_ohm_m2": 17.3, "lowest_plasma_frequency_eV": 3.91, "highest_plasma_frequency_eV": 5.0, "resistivity_times_mean_free_path_along_best_axis_1e-16_ohm_m2": 15.5, "resistivity_times_mean_free_path_along_worst_axis_1e-16_ohm_m2": 22.5}, "ground_state": {"method": "r²SCAN", "program": "dft", "energy_above_hull_meV_per_atom": 39, "magnetic_order": "none"}, "notes_on_the_results": {"notes": ["The plasma frequency is 5.00 eV in the ab plane and 3.91 along c, with a root mean square of 4.67. On their own k-mesh, these sums have 0.55 states per eV and atom at the Fermi level.", "The resistivity times λ is 15.5 × 10⁻¹⁶ Ω m² in the ab plane and 22.5 along c, with a harmonic mean of 17.3."]}, "run_times": {"this_property": ["r²SCAN single point with band energies (8 atoms, 196 k-points, bands at 40 k-points): 37 s on 4 vCPUs (Intel Xeon).", "r²SCAN single point with band energies, 6 runs (8 atoms, 196 k-points): from 8 s (bands at 207 k-points) to 21 s (bands at 320 k-points) on 16 vCPUs, summing to 84 s.", "BoltzTraP2, band interpolation and Boltzmann transport, 4 runs (8 atoms): from 10 s (9 bands, 207 irreducible k-points) to 12 s (9 bands, 546 irreducible k-points) on 4 vCPUs (Intel Xeon), summing to 46 s.", "Together these used 28 vCPU-minutes."]}}